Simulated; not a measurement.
{"formula": "Ca4AuGa", "space_group": "C2/c", "property": "electric field gradients and quadrupole couplings", "method": {"name": "r²SCAN", "program": "dft", "known_error": "These runs use's own PAW data, which differ from the ground state's."}, "notes": ["The gradients are for atoms at rest. Vzz is the tensor's principal value of largest size. A coupling is the size of eQVzz/h, for the isotope's tabulated quadrupole moment Q (Stone, IAEA, INDC(NDS)-0833, 2021). A site's number counts its element's sites in the structure's order.", "Spin–orbit coupling is left out, which can move the gradients at and beside Au. In our tests it moved some heavy elements' by next to nothing, and Bi's in Bi₂Se₃ by over half."], "caution": "Some of these results are doubtful; see the notes after them.", "values": {"sites": {"Ca1": {"Vzz_1e21_V_per_m2": -1.59, "asymmetry": 0.98, "isotope": "43Ca", "quadrupole_coupling_size_MHz": 1.57, "highest_NQR_line_MHz": 0.302}, "Ca2": {"Vzz_1e21_V_per_m2": 2.65, "asymmetry": 0.9, "isotope": "43Ca", "quadrupole_coupling_size_MHz": 2.62, "highest_NQR_line_MHz": 0.512}, "Au": {"Vzz_1e21_V_per_m2": 18.2, "asymmetry": 0.17, "Vzz_axis": "at 37° to its shortest bond (to Ca)", "isotope": "197Au", "quadrupole_coupling_size_MHz": 240, "highest_NQR_line_MHz": 121}, "Ga": {"Vzz_1e21_V_per_m2": 5.61, "asymmetry": 0.43, "isotope": "69Ga", "quadrupole_coupling_size_MHz": 23.2, "highest_NQR_line_MHz": 11.9}}}, "structure": {"cell": {"a": 9.508, "b": 13.983, "c": 6.817, "beta": 124.36}, "sites": [["Ca", "8f", 0.1253, 0.1808, 0.0897], ["Ca", "8f", 0.1973, 0.4425, 0.2641], ["Au", "4e", 0, 0.0047, 0.25], ["Ga", "4e", 0, 0.6344, 0.25]], "relaxed_in": "r²SCAN", "starting_structure": "a calculated one from the Alexandria database"}, "ground_state": {"method": "r²SCAN", "program": "dft", "energy_above_hull_meV_per_atom": 55, "magnetic_order": "none"}, "notes_on_the_results": {"notes": ["By Löwdin's projections in the DFT code, Au's d orbitals hold 9.69 electrons, and dxy + dx²−y² − (dxz + dyz)/2 − dz² is +0.01, with z along the axis of Vzz. These counts move charge from anions to cations, so they compare only between sites with like neighbours, and to about 0.03 electron. A positive imbalance makes Vzz more positive, but uneven p orbitals, which aren't counted, often outweigh it.", "The gradient at Au is less sure than the known error says. Those of linear gold(I) were 11 to 38% too small, and those of square-planar gold(III) up to 1.9 mm/s off, most of all where the measured one is near zero.", "At Ca1, Ca2 and Ga, a coarser mesh of k-points may change the gradient by up to a quarter, or by 0.04 × 10²¹ V/m² where it is small.", "Where the asymmetry is near 1, Vzz's sign and axis say little."]}, "run_times": {"this_property": ["r²SCAN single point with electric field gradients (12 atoms, 504 k-points): 2.4 min on 4 vCPUs (Intel Xeon).", "r²SCAN single point with electric field gradients on a coarser k-mesh as a check (12 atoms, 240 k-points): 97 s on 4 vCPUs (Intel Xeon).", "r²SCAN single point (12 atoms, 240 k-points): 12 s on 16 vCPUs (AMD EPYC).", "Together these used 19 vCPU-minutes."]}}